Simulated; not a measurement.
{"formula": "Tl2TcI2Br4", "space_group": "C2/m", "property": "effective masses", "method": {"name": "r²SCAN+rVV10 without spin–orbit coupling or phonons, as the bare bands' conductivity masses, averaged over each edge's carriers at 300 K", "program": "The DFT code and BoltzTraP2 26.3.1", "known_error": "We have no test on magnets, whose masses depend strongly on the functional."}, "notes": ["A carrier's mass is the harmonic mean over directions.", "The distance to the next band is the least at one k-point, among the states within 0.1 eV of the edge.", "Spin–orbit coupling on its heavy atoms can change the masses markedly.", "The moments are held in their order, which a real crystal may have lost at 300 K. Another order, even of nearly the same energy, can halve or double a heavy mass.", "The remaining notes are on the crystal's structure and ground state.", "The crystal's structure is within 0.1 Å of space group I4/m.", "Without a U, the gap in r²SCAN+rVV10 of a compound with moments on an open d shell can be several times too narrow.", "r²SCAN+rVV10 can choose the wrong magnetic order, or give one to a crystal that really has none."], "structure": {"cell": {"a": 10.178, "b": 11.17, "c": 7.188, "beta": 135.09}, "sites": [["Tl", "4h", 0, 0.2496, 0.5], ["Tc", "2a", 0, 0, 0], ["I", "4g", 0, 0.2452, 0], ["Br", "4i", 0.1898, 0, 0.4838], ["Br", "4i", 0.2935, 0, 0.1046]], "relaxed_in": "r²SCAN+rVV10", "starting_structure": "a calculated one from the Alexandria database"}, "values": {"electron_mass_mₑ": 1.8, "electron_masses_by_direction_mₑ": {"along b": 1.3, "at 16° from a": 1.4, "at 16° from the normal to the ab plane": 4.7}, "electron_density_of_states_mass_mₑ": 1.7, "effective_density_of_conduction_states_at_300_K_per_cm3": 5.6e+19, "distance_to_the_next_conduction_band_of_its_spin_eV": 0.06, "hole_mass_mₑ": 1.5, "hole_masses_by_direction_mₑ": {"at 20° from a": 0.97, "at 20° from the normal to the ab plane": 1.2, "along b": 4.8}, "hole_density_of_states_mass_mₑ": 2.3, "effective_density_of_valence_states_at_300_K_per_cm3": 8.6e+19, "distance_to_the_next_valence_band_of_its_spin_eV": 0.01}, "ground_state": {"method": "r²SCAN+rVV10", "program": "dft", "energy_above_hull_meV_per_atom": 0, "magnetic_order": "antiferromagnetic"}, "notes_on_the_results": {"notes": ["The magnetic cell is twice as large as the crystal's primitive cell. That folds the bands, so the next band can be the same one, brought from another wavevector."]}, "run_times": {"this_property": ["r²SCAN+rVV10 single point with band energies, 6 runs (18 atoms, 64 k-points, spin-polarised): from 38 s (bands at 1 k-point) to 2.1 min (bands at 270 k-points) on 16 vCPUs, summing to 8.5 min.", "BoltzTraP2, band interpolation and Boltzmann transport (18 atoms, 22 bands, 569 irreducible k-points): 8 s on 4 vCPUs (AMD EPYC).", "Together these used 2.3 vCPU-hours."]}}